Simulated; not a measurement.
{"formula": "AgZr2(PO4)3", "space_group": "R-3c", "property": "phonon spectrum", "method": {"name": "harmonic phonons by finite displacements in r²SCAN", "program": "The DFT code for the forces and phonopy 4.13 for the interpolation, with our own scripts for the force constants and sums", "known_error": "In our tests of r²SCAN on insulators without moments, the highest optical frequency at Γ, without any longitudinal shift, was typically 1.3% from the measured one (91 crystals) and the entropy at 298 K 1.2% (62), with nine in ten within about 6 and 4%, but one soft polar mode was 30% too low."}, "notes": ["The force constants are from frozen waves at 4 distinct wavevectors, on a superlattice that is at least 17 Å across.", "The LO–TO splitting is from Born charges and ε∞ found by perturbation theory with r²SCAN.", "The optical frequencies at Γ are without the shift of the longitudinal modes.", "The sums over the modes are given whether or not the crystal survives to each temperature, and leave out anharmonicity and thermal expansion.", "An instability between the calculated wavevectors could be missed, as could a weak one to a uniform strain.", "The Debye temperature is that of a Debye spectrum with the same mean frequency, and can lie far from the usual one, which rests on the sound waves.", "The dispersion's lines are in the reciprocal axes of the conventional cell, and run from Γ up to the wave that doubles the primitive cell. A point with * is interpolated, which is least sure for the lowest branches, and can make a real mode imaginary. At ζ = 0 the longitudinal modes have their shift for that direction. Only the lowest and the highest modes are listed, and … stands for the rest.", "Wavevectors q are in the reciprocal axes of the conventional cell.", "The remaining notes are on the crystal's structure and ground state.", "r²SCAN puts Cu's and Ag's filled d levels too high, so such a compound's gap is typically 0.8 to 1.5 eV too narrow, and can close."], "structure": {"cell": {"a": 8.877, "c": 22.802}, "sites": [["Ag", "6b", 0, 0, 0], ["Zr", "12c", 0, 0, 0.1449], ["P", "18e", 0.2896, 0, 0.25], ["O", "36f", 0.0156, 0.1992, 0.1951], ["O", "36f", 0.0248, 0.1957, 0.9127]], "relaxed_in": "r²SCAN", "starting_structure": "a calculated one from the Materials Cloud three-dimensional crystals database, as copied in the data set Massive Atomic Diversity"}, "values": {"has_imaginary_modes": false, "highest_frequency_cm-1": 1240, "optical_frequencies_at_gamma_cm-1": [16, 16, 23, 23, 66, 66, 73, 90, 90, 90, 108, 108, 114, 124, 126, 136, 136, 139, 151, 151, 151, 151, 153, 159, 182, 186, 186, 188, 188, 191, 225, 228, 228, 229, 240, 240, 256, 256, 259, 285, 285, 285, 285, 288, 297, 298, 298, 305, 317, 317, 363, 375, 375, 404, 404, 408, 408, 416, 420, 425, 425, 428, 435, 546, 546, 549, 549, 552, 557, 563, 563, 569, 579, 579, 584, 626, 628, 628, 642, 642, 658, 1000, 1000, 1000, 1000, 1008, 1008, 1011, 1011, 1019, 1026, 1026, 1026, 1026, 1032, 1040, 1052, 1055, 1055, 1055, 1055, 1077, 1185, 1199, 1209], "highest_longitudinal_frequency_at_gamma_cm-1": 1240, "frequencies_at_zone_boundary_cm-1": {"q = (0, 1/2, 1)": [14, 16, 20, 23, 60, 64, 68, 76, 79, 84, 88, 89, 90, 98, 101, 102, 105, 108, 114, 129, 136, 140, 147, 151, 156, 159, 161, 170, 186, 189, 200, 204, 209, 214, 224, 228, 229, 244, 245, 253, 255, 257, 283, 283, 287, 293, 302, 306, 307, 310, 317, 321, 332, 335, 383, 388, 392, 400, 409, 410, 422, 423, 424, 426, 430, 433, 546, 549, 550, 555, 559, 563, 564, 566, 568, 572, 574, 581, 630, 633, 639, 641, 643, 653, 999, 1001, 1002, 1003, 1008, 1009, 1011, 1017, 1023, 1025, 1027, 1027, 1032, 1032, 1054, 1054, 1055, 1055, 1060, 1061, 1155, 1197, 1202, 1222], "q = (0, 0, 3/2)": [16, 16, 16, 16, 78, 78, 78, 78, 82, 82, 95, 95, 95, 95, 103, 103, 115, 115, 139, 139, 140, 140, 140, 140, 183, 183, 183, 183, 194, 194, 202, 202, 208, 208, 208, 208, 226, 226, 226, 226, 235, 235, 289, 289, 289, 289, 289, 289, 307, 307, 307, 307, 389, 389, 389, 389, 396, 396, 417, 417, 417, 417, 419, 419, 434, 434, 553, 553, 553, 553, 555, 555, 570, 570, 570, 570, 576, 576, 634, 634, 634, 634, 652, 652, 1000, 1000, 1000, 1000, 1006, 1006, 1006, 1006, 1027, 1027, 1028, 1028, 1028, 1028, 1055, 1055, 1055, 1055, 1061, 1061, 1164, 1164, 1225, 1225], "q = (1/2, 0, 1/2)": [18, 18, 19, 19, 48, 48, 67, 67, 87, 87, 89, 89, 98, 98, 114, 114, 116, 116, 137, 137, 143, 143, 155, 155, 174, 174, 175, 175, 188, 188, 199, 199, 201, 201, 210, 210, 225, 225, 232, 232, 242, 242, 280, 280, 295, 295, 304, 304, 308, 308, 329, 329, 345, 345, 387, 387, 401, 401, 413, 413, 421, 421, 424, 424, 431, 431, 546, 546, 556, 556, 560, 560, 564, 564, 573, 573, 576, 576, 630, 630, 635, 635, 650, 650, 1000, 1000, 1002, 1002, 1006, 1006, 1017, 1017, 1024, 1024, 1026, 1026, 1035, 1035, 1051, 1051, 1056, 1056, 1064, 1064, 1182, 1182, 1208, 1208]}, "dispersion_cm-1": {"(ζ, 0, 0)": {"ζ = 0": [0, 0, 0, 16, 17, 23, 30, 66, 66, 73, 90, 90, 90, 108, 108, 114, 124, 126, 136, 136, 139, 151, 151, "…", 1077, 1185, 1186, 1199, 1209], "ζ = 3/4*": [16, 17, 18, 19, 62, 66, 67, 73, 78, 82, 83, 92, 98, 98, 111, 113, "…", 1066, 1151, 1189, 1210, 1226], "ζ = 3/2": [14, 16, 20, 23, 60, 64, 68, 76, 79, 84, 88, 89, 90, 98, 101, "…", 1061, 1155, 1197, 1202, 1222]}, "(ζ, ζ, 0)": {"ζ = 0": [0, 0, 0, 16, 17, 23, 30, 66, 66, 73, 90, 90, 90, 108, 108, 114, 124, 126, 136, 136, 139, 151, 151, "…", 1077, 1185, 1186, 1199, 1209], "ζ = 1/3*": [16, 19, 19, 20, 49, 50, 60, 62, 77, 78, 89, 91, 95, 96, 106, "…", 1062, 1170, 1194, 1198, 1217], "ζ = 1/2": [14, 16, 20, 23, 60, 64, 68, 76, 79, 85, 88, 89, 90, 98, 101, "…", 1061, 1155, 1197, 1202, 1222]}, "(0, 0, ζ)": {"ζ = 0": [0, 0, 0, 16, 16, 23, 23, 66, 66, 73, 90, 90, 90, 108, 108, 115, 124, 126, 136, 136, 139, 151, 151, 151, 151, 159, "…", 1077, 1098, 1199, 1209, 1240], "ζ = 3/4*": [15, 15, 18, 18, 46, 46, 66, 75, 75, 75, 85, 85, 94, 103, 117, 119, 119, 127, 131, 131, 131, 139, 139, 156, "…", 1068, 1123, 1197, 1208, 1237], "ζ = 3/2": [16, 16, 16, 16, 78, 78, 78, 78, 82, 82, 95, 95, 95, 95, 103, 103, 115, 115, 139, 139, 140, 140, 140, 140, 183, 183, 183, 183, 194, 194, 202, 202, 208, 208, 208, 208, 226, 226, 226, 226, 235, 235, 289, 289, "…", 1028, 1028, 1028, 1028, 1055, 1055, 1055, 1055, 1061, 1061, 1164, 1164, 1225, 1225]}}, "density_of_states": {"bin_width_cm-1": 100, "percent_of_modes": [13, 16, 14, 9, 8, 11, 6, 0, 0, 1, 17, 2, 2]}, "mean_frequency_cm-1": 467, "mean_frequency_by_element_cm-1": {"Ag": 48, "Zr": 232, "P": 652, "O": 495}, "debye_temperature_of_the_mean_frequency_K": 896, "widest_gap_cm-1": 339, "branch_groups": [{"branches": 42, "range_cm-1": [0, 259], "kinetic_energy_percent": {"O": 58, "Zr": 19, "Ag": 14}}, {"branches": 24, "range_cm-1": [277, 435], "kinetic_energy_percent": {"O": 82, "Zr": 13}}, {"branches": 12, "range_cm-1": [545, 584], "kinetic_energy_percent": {"O": 59, "P": 37}}, {"branches": 6, "range_cm-1": [626, 658], "kinetic_energy_percent": {"O": 66, "P": 31}}, {"branches": 14, "range_cm-1": [997, 1040], "kinetic_energy_percent": {"O": 63, "P": 37}}, {"branches": 6, "range_cm-1": [1051, 1077], "kinetic_energy_percent": {"O": 95}}, {"branches": 4, "range_cm-1": [1098, 1240], "kinetic_energy_percent": {"O": 66, "P": 34}}], "zero_point_energy_meV_per_atom": 86.9, "vibrational_free_energy_meV_per_atom": {"50 K": 86, "100 K": 84, "200 K": 73, "298 K": 55, "600 K": -30, "1000 K": -195}, "vibrational_entropy_J_per_K_mol_atoms": {"50 K": 2.9, "100 K": 6.8, "200 K": 14.1, "298 K": 20.1, "600 K": 33.6, "1000 K": 45.2}, "isochoric_heat_capacity_J_per_K_mol_atoms": {"50 K": 3.7, "100 K": 7.8, "200 K": 13.3, "298 K": 16.7, "600 K": 21.7, "1000 K": 23.6}, "isochoric_specific_heat_at_298_K_J_per_g_K": 0.523, "mean_on_site_force_constant_N_per_m": {"Ag": 31, "Zr": 394, "P": 1008, "O": 346}, "rms_displacement_along_one_axis_at_298_K_Å": {"Ag": 0.373, "Zr": 0.073, "P": 0.077, "O": 0.117}, "rms_displacement_along_one_axis_at_0_K_Å": {"Ag": 0.08, "Zr": 0.034, "P": 0.041, "O": 0.064}, "rms_displacement_by_axis_at_298_K_Å": {"Ag": {"c": 0.092, "perpendicular to c": 0.453}, "Zr": {"c": 0.067, "perpendicular to c": 0.075}, "P": {"c": 0.083, "perpendicular to c": 0.074}, "O": {"c": 0.117, "perpendicular to c": 0.116}}}, "ground_state": {"method": "r²SCAN", "program": "dft", "energy_above_hull_meV_per_atom": 0, "magnetic_order": "none"}, "notes_on_the_results": {"notes": ["The zone's boundary is listed only where a wave doubles the cell. The softest mode there has 98% of its kinetic energy on Ag, and moves the atoms mostly perpendicular to c. Ag moves furthest."]}, "run_times": {"this_property": ["r²SCAN single point (36 atoms, 32 k-points): 30 s on 4 vCPUs (AMD EPYC).", "r²SCAN single point, 85 runs: from 18 s (36 atoms, 32 k-points) to 54 s (72 atoms, 16 k-points) on 16 vCPUs (AMD EPYC), summing to 50 min.", "r²SCAN DFPT permittivity and Born charges with their ground state (36 atoms, 25 k-points, further k-points of its own for the field's response): 28 s on 16 vCPUs (AMD EPYC).", "phonopy, phonon spectrum and thermal properties from given force constants (36 atoms): 29 s on 4 vCPUs (Intel Xeon).", "phonopy, phonon density of states from given force constants (36 atoms): 10 s on 4 vCPUs (Intel Xeon).", "phonopy, phonon dispersion from given force constants (36 atoms): 3 s on 4 vCPUs (Intel Xeon).", "Together these used 14 vCPU-hours."]}}